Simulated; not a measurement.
{"formula": "SrAg6In4", "space_group": "P-6", "property": "electric field gradients and quadrupole couplings", "method": {"name": "r²SCAN", "program": "dft", "known_error": "In our tests on 74 crystals, 83 quadrupole couplings of various elements lay typically 10% from the measured ones, and within 25% four times in five, though small ones can be far off."}, "notes": ["The gradients are for atoms at rest. Vzz is the tensor's principal value of largest size. A coupling is the size of eQVzz/h, for the isotope's tabulated quadrupole moment Q (Stone, IAEA, INDC(NDS)-0833, 2021). A site's number counts its element's sites in the structure's order.", "Spin–orbit coupling is left out, which can move the gradients at and beside In. In our tests it moved some heavy elements' by next to nothing, and Bi's in Bi₂Se₃ by over half."], "caution": "Some of these results are doubtful; see the notes after them.", "values": {"sites": {"Sr": {"Vzz_1e21_V_per_m2": 0.07, "asymmetry": 0.0, "isotope": "87Sr", "quadrupole_coupling_size_MHz": 0.547, "highest_NQR_line_MHz": 0.091}, "Ag1": {"Vzz_1e21_V_per_m2": 3.64, "asymmetry": 0.04}, "Ag2": {"Vzz_1e21_V_per_m2": null}, "In1": {"Vzz_1e21_V_per_m2": -5.86, "asymmetry": 0.0, "Vzz_axis": "along c", "isotope": "115In", "quadrupole_coupling_size_MHz": 109, "highest_NQR_line_MHz": 18.2}, "In2": {"Vzz_1e21_V_per_m2": 3.37, "asymmetry": 0.89, "Vzz_axis": "at right angles to c", "isotope": "115In", "quadrupole_coupling_size_MHz": 63.0, "highest_NQR_line_MHz": 9.79}}}, "structure": {"cell": {"a": 7.768, "c": 4.665}, "sites": [["Sr", "1a", 0, 0, 0], ["Ag", "3j", 0.4882, 0.096, 0], ["Ag", "3k", 0.1404, 0.4213, 0.5], ["In", "1c", "1/3", "2/3", 0], ["In", "3k", 0.3961, 0.2668, 0.5]], "relaxed_in": "r²SCAN", "starting_structure": "a calculated one from the Alexandria database"}, "ground_state": {"method": "r²SCAN", "program": "dft", "energy_above_hull_meV_per_atom": 34, "magnetic_order": "none"}, "notes_on_the_results": {"notes": ["In 10²¹ V/m², Vzz comes out as −0.43 (asymmetry 0.54) at Ag2. That isn't given as a value, since it changes much with the k-points.", "At In2, a coarser mesh of k-points changes the gradient by 9%.", "By Löwdin's projections, In1's p orbital along the axis of Vzz holds 0.88 electrons, and the two across it 0.78 each on average; In2's p orbital along the axis of Vzz holds 0.76 electrons, and the two across it 0.84 each on average. These counts move charge from anions to cations, so they compare only between sites with like neighbours, and to about 0.03 electron. In our tests an imbalance of under 0.2 electron followed the gradient poorly.", "At Sr and Ag1, a coarser mesh of k-points may change the gradient by up to a quarter, or by 0.04 × 10²¹ V/m² where it is small.", "Where the asymmetry is near 1, Vzz's sign and axis say little."]}, "run_times": {"this_property": ["r²SCAN single point with electric field gradients (11 atoms, 896 k-points): 19 s on 16 vCPUs (AMD EPYC).", "r²SCAN single point with electric field gradients (11 atoms, 539 k-points): 36 s on 4 vCPUs (AMD EPYC).", "r²SCAN single point (11 atoms, 539 k-points): 77 s on 4 vCPUs (AMD EPYC).", "Together these used 13 vCPU-minutes."]}}